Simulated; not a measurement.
{"formula": "Ba3LaScS6", "space_group": "R-3c", "property": "relaxed structure and formation energy", "method": {"name": "r²SCAN+rVV10", "program": "dft", "known_error": "On compounds with a large volume per atom in our tests, it missed measured formation enthalpies by 0.06 eV per atom and volumes by 1.7% on average. Its competing phases and elements may have used any of our builds. Put on one zero, their energies agreed within 0.13 meV per atom in nine of ten, but about one magnetic run in fifty ended in another state."}, "notes": ["A learned potential took the relaxation's first steps, and DFT finished it. No distortion of lower symmetry was looked for, except any that an order of spins or orbitals brings, so the crystal may be unstable against one.", "The hull is built from a list of measured and predicted phases of these elements, in the same method. Most of those were relaxed by a learned potential and then loosely by DFT, which in a few left the potential's cell as it was.", "In our tests the cohesive energies of 22 transition metals missed by 0.4 eV per atom on average, and a compound carries its elements' errors in proportion.", "The formation energy is relative to bcc Ba, double hcp La, hcp Sc (ferromagnetic in r²SCAN+rVV10, unlike the real metal; the moments lower that metal by about 40 meV per Sc atom) and orthorhombic S₈.", "Our list of phases has no other structure of this formula, so none was compared.", "The gap in r²SCAN+rVV10 is typically 20 to 30% too narrow, by our tests."], "values": {"formation_energy_eV_per_atom": -2.484, "energy_above_hull_meV_per_atom": 0, "cohesive_energy_eV_per_atom": 5.54, "band_gap_eV": 2.36, "gap_is_direct": false, "least_direct_gap_eV": 2.42, "density_g_per_cm3": 4.37, "volume_Å3_per_atom": 27.25, "magnetic_order": "none", "dimensions_of_bonding": 3, "is_polar": false, "nearest_neighbours_Å": {"Sc–S": 2.6, "La–S": 2.88, "Ba–S": 3.18}, "neighbours": {"Ba": "8 S at 3.18 to 3.33 Å", "La": "6 S at 2.88 Å [distorted LaS₆ trigonal prism]", "Sc": "6 S at 2.60 Å [ScS₆ octahedron]", "S": "1 Sc at 2.60 Å, 1 La at 2.88 Å and 4 Ba at 3.18 to 3.33 Å"}, "shortest_distances_of_other_pairs_Å": {"La–Sc": 3.55, "Ba–Sc": 3.98}, "lowest_mixture_of_other_formulas": [{"formula": "Ba3Sc2S6", "space_group": "R-3c", "share_of_atoms": 0.5, "formation_energy_eV_per_atom": -2.413, "structure_is_from": "our own calculations"}, {"formula": "BaLa2S4", "space_group": "I-42d", "share_of_atoms": 0.318, "formation_energy_eV_per_atom": -2.524, "structure_is_from": "the Materials Project"}, {"formula": "BaS", "space_group": "Fm-3m", "share_of_atoms": 0.182, "formation_energy_eV_per_atom": -2.448, "structure_is_from": "the Materials Project"}], "energy_above_that_mixture_meV_per_atom": -29}, "structure": {"cell": {"a": 12.09, "c": 14.207}, "sites": [["Ba", "18e", 0.3749, 0, 0.25], ["La", "6a", 0, 0, 0.25], ["Sc", "6b", 0, 0, 0], ["S", "36f", 0.0241, 0.1827, 0.3899]], "relaxed_in": "r²SCAN+rVV10", "before_relaxation": {"source": "a guess, made by putting other elements into another crystal's structure, and relaxing or resizing it with learned potentials", "space_group": "R-3c", "cell": {"a": 12.16, "c": 14.234}, "sites": [["Ba", "18e", 0.3759, 0, 0.25], ["La", "6a", 0, 0, 0.25], ["Sc", "6b", 0, 0, 0], ["S", "36f", 0.0262, 0.1829, 0.3893]]}}, "notes_on_the_results": {"notes": ["Through its 8 S, Ba shares faces with 4 Ba and 2 Sc, edges with 4 Ba and 3 La, and corners with 4 Ba, 2 La and 2 Sc. Through its 6 S, La shares faces with 2 Sc, edges with 9 Ba, and corners with 6 Ba. Through its 6 S, Sc shares faces with 6 Ba and 2 La, and corners with 6 Ba.", "The relaxed crystal is itself among the listed phases, one built by analogy with a form of Ba₃SmInS₆.", "No moments survive from a start with parallel spins.", "The band gap is indirect, from Γ to a point near k = (0.35, 0.35, 0). The least direct gap lies at a point near k = (0.28, 0.28, 0). Here k is in the reciprocal axes of the conventional cell."]}, "run_times": {"relaxation_and_ground_state": ["The learned potential PET-MAD, first guess at the structure, which DFT may not use (22 atoms): 13 s on 4 vCPUs (AMD EPYC).", "r²SCAN+rVV10 single point, 2 runs (22 atoms): 11 s (3×3×3 k-mesh, spin-polarised) and 12 s (80 k-points) on 16 vCPUs (AMD EPYC).", "r²SCAN+rVV10 relaxation (22 atoms, 3×3×3 k-mesh, 5 steps): 12 s on 16 vCPUs (AMD EPYC).", "r²SCAN+rVV10 single point with band energies, 2 runs (22 atoms, 3×3×3 k-mesh): 7 s (bands at 15 k-points) and 11 s (bands at 27 k-points) on 16 vCPUs (AMD EPYC).", "Together these used 15 vCPU-minutes."]}}